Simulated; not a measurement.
{"formula": "TaFe2Ni", "space_group": "P4/mmm", "property": "relaxed structure and formation energy", "method": {"name": "r²SCAN", "program": "dft", "known_error": "On magnetic metals in our tests, it missed measured formation enthalpies by 0.08 eV per atom and volumes by 2% on average. Its competing phases and elements may have used any of our builds. Put on one zero, their energies agreed within 0.13 meV per atom in nine of ten, but about one magnetic run in fifty ended in another state."}, "notes": ["A learned potential took the relaxation's first steps, and DFT finished it. No distortion of lower symmetry was looked for, except any that an order of spins or orbitals brings, so the crystal may be unstable against one.", "The values with spin–orbit coupling rest on a further run, with no atom moved and the spins started along c. All the others leave it out.", "The hull is built from a list of measured and predicted phases of these elements, in the same method. Most of those were relaxed by a learned potential and then loosely by DFT, which in a few left the potential's cell as it was.", "In our tests the cohesive energies of 22 transition metals missed by 0.4 eV per atom on average, and a compound carries its elements' errors in proportion.", "The states at the Fermi level are averaged over about 0.1 eV.", "The formation energy is relative to bcc Ta, ferromagnetic bcc Fe and ferromagnetic fcc Ni.", "Our list of phases has no other structure of this formula, so none was compared.", "r²SCAN puts the magnetic metals Cr, Fe and Co too low in energy beside many of their compounds, so one that has been made can seem unstable, most of all where that element is among its competing phases. In our tests, the formation energies of CoSb, Co₂P, Zr₂Co, HfCo₂, FeGe, FeSi and Cr₃Si lay about 0.1 to 0.2 eV per atom above measured ones, but those of Pt's alloys with Cr or Fe (CrPt₃, FePt, FePt₃ and Fe₃Pt) lay about as far below.", "r²SCAN can give a metal moments that are too large, or that the real one lacks, and can choose the wrong order."], "structure": {"cell": {"a": 3.647, "c": 3.743}, "sites": [["Ta", "1a", 0, 0, 0], ["Fe", "2e", 0, 0.5, 0.5], ["Ni", "1c", 0.5, 0.5, 0]], "relaxed_in": "r²SCAN", "before_relaxation": {"source": "a calculated one from the Alexandria database", "space_group": "P4/mmm", "cell": {"a": 3.685, "c": 3.694}, "sites": [["Ta", "1a", 0, 0, 0], ["Fe", "2e", 0, 0.5, 0.5], ["Ni", "1c", 0.5, 0.5, 0]]}}, "values": {"formation_energy_eV_per_atom": -0.034, "energy_above_hull_meV_per_atom": 122, "cohesive_energy_eV_per_atom": 5.52, "band_gap_eV": 0.0, "states_at_fermi_level_per_eV_per_atom": 0.47, "unenhanced_sommerfeld_coefficient_mJ_per_K2_per_mol_of_atoms": 1.12, "density_g_per_cm3": 11.72, "volume_Å3_per_atom": 12.44, "magnetic_order": "ferromagnetic", "kind_of_order_is_decided_in_this_method": true, "net_moment_μB_per_formula_unit": 2.88, "formation_energy_with_spin_orbit_eV_per_atom": -0.039, "band_gap_with_spin_orbit_eV": 0.0, "states_at_fermi_level_with_spin_orbit_per_eV_per_atom": 0.49, "dimensions_of_bonding": 3, "is_polar": false, "nearest_neighbours_Å": {"Fe–Fe": 2.58, "Ta–Ni": 2.58}, "neighbours": {"Ta": "4 Ni at 2.58 Å and 8 Fe at 2.61 Å [cuboctahedron]", "Fe": "4 Fe at 2.58 Å, 4 Ta at 2.61 Å and 4 Ni at 2.61 Å [cuboctahedron]", "Ni": "4 Ta at 2.58 Å and 8 Fe at 2.61 Å [cuboctahedron]"}, "shortest_distances_of_other_pairs_Å": {"Ta–Ta": 3.65, "Ni–Ni": 3.65}, "lowest_mixture_of_other_formulas": [{"formula": "TaFe2", "space_group": "P6_3/mmc", "share_of_atoms": 0.511, "formation_energy_eV_per_atom": -0.083, "structure_is_from": "the Materials Project"}, {"formula": "TaNi3", "space_group": "I4/mmm", "share_of_atoms": 0.319, "formation_energy_eV_per_atom": -0.341, "structure_is_from": "the Materials Project"}, {"formula": "Fe15Ni", "space_group": "Pm-3m", "share_of_atoms": 0.17, "formation_energy_eV_per_atom": -0.029, "structure_is_by_analogy": true}], "energy_above_that_mixture_meV_per_atom": 122}, "run_times": {"relaxation_and_ground_state": ["The learned potential PET-OMat, first guess at the structure, which DFT may not use (4 atoms): 9 s on 4 vCPUs (Intel Xeon).", "r²SCAN single point, 4 runs (4 atoms, spin-polarised): from 8 s (192 k-points) to 20 s (768 k-points, light settings) on 4 vCPUs (AMD EPYC), summing to 58 s.", "r²SCAN relaxation (4 atoms, 686 k-points, spin-polarised, 7 steps): 11 s on 4 vCPUs (AMD EPYC).", "r²SCAN relaxation, 5 runs (spin-polarised): from 9 s (8 atoms, 384 k-points, 5 steps) to 40 s (16 atoms, 484 k-points, 5 steps) on 16 vCPUs (AMD EPYC), summing to 2.0 min.", "r²SCAN single point, 16 runs: from 6 s (4 atoms, 864 k-points, light settings) to 37 s (8 atoms, 968 k-points, spin-polarised) on 4 vCPUs (AMD EPYC), summing to 4.1 min.", "r²SCAN single point, 2 runs (16 atoms, spin-polarised): 12 s (256 k-points, light settings) and 26 s (484 k-points) on 16 vCPUs (AMD EPYC).", "r²SCAN single point with band energies (4 atoms, 4,056 k-points, bands at 370 k-points, spin-polarised): 9 s on 16 vCPUs (AMD EPYC).", "r²SCAN single point with density of states (4 atoms, 2,662 k-points, spin-polarised): 26 s on 4 vCPUs (AMD EPYC).", "r²SCAN+SOC single point with density of states (4 atoms, 2,662 k-points): 20 s on 16 vCPUs (AMD EPYC).", "Together these used 73 vCPU-minutes."]}}